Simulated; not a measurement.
{"formula": "La2OSe2", "space_group": "Ibam", "property": "electric field gradients and quadrupole couplings", "method": {"name": "r²SCAN", "program": "dft", "known_error": "In our tests on 74 crystals, 83 quadrupole couplings of various elements lay typically 10% from the measured ones, and within 25% four times in five, though small ones can be far off."}, "notes": ["The gradients are for atoms at rest. Vzz is the tensor's principal value of largest size. A coupling is the size of eQVzz/h, for the isotope's tabulated quadrupole moment Q (Stone, IAEA, INDC(NDS)-0833, 2021).", "The remaining notes are on the crystal's structure and ground state.", "The gap in r²SCAN is typically 20 to 30% too narrow, by our tests."], "caution": "Some of these results are doubtful; see the notes after them.", "structure": {"cell": {"a": 6.611, "b": 12.179, "c": 6.087}, "sites": [["La", "8j", 0.2017, 0.1052, 0], ["O", "4a", 0, 0, 0.25], ["Se", "8j", 0.1684, 0.3542, 0]], "relaxed_in": "r²SCAN", "starting_structure": "a calculated one from the Alexandria database"}, "values": {"sites": {"La": {"Vzz_1e21_V_per_m2": 17.0, "asymmetry": 0.81, "Vzz_axis": "at 85° to its shortest bond (to O)", "isotope": "139La", "quadrupole_coupling_size_MHz": 84.8, "highest_NQR_line_MHz": 16.9}, "O": {"Vzz_1e21_V_per_m2": 0.38, "asymmetry": 0.16, "isotope": "17O", "quadrupole_coupling_size_MHz": 0.233, "highest_NQR_line_MHz": 0.069}, "Se": {"Vzz_1e21_V_per_m2": 4.64, "asymmetry": 0.49}}}, "ground_state": {"method": "r²SCAN", "program": "dft", "energy_above_hull_meV_per_atom": 6, "magnetic_order": "none"}, "notes_on_the_results": {"notes": ["Where the asymmetry is near 1, Vzz's sign and axis say little.", "The remaining notes are on the crystal's structure and ground state.", "The crystal lies 6 meV per atom above another structure of this formula, one from the Materials Project in space group P2_1/c."]}, "run_times": {"this_property": ["r²SCAN single point with electric field gradients (10 atoms, 147 k-points): 11 s on 4 vCPUs (AMD EPYC)."]}}